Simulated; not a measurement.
{"property": "capture of carriers at a defect's level", "host": "hafnon, HfSiO₄", "formula": "HfSiO4", "space_group": "I4_1/amd", "defect": "Sb on a site of Hf", "symbol": "Sb_Hf", "level": "(-2/-3)", "series": ["Capture at the levels of Sb_Hf in hafnon, HfSiO₄", "Capture at the (-2/-3) level of Sb_Hf in hafnon, HfSiO₄, alone and with a neighbouring defect", "Capture at the (-2/-3) level of defects on a site of Hf in hafnon, HfSiO₄", "Capture at the (-2/-3) level of Sb on a cation's site, in several hosts"], "method": "Every value is calculated by DFT, and not measured, in our plane-wave PAW DFT code. Each is under its method's name: the screened hybrid HSE06; DD-r²SCAN, which is r²SCAN with a share of 1/ε∞ = 0.269 of unscreened exact exchange; the middle-range hybrid HISS; or plain r²SCAN, whose gap is too narrow. The cell has 180 sites, on r²SCAN's lattice, with one mean-value k-point and smooth cutoffs centred on 510 eV (HSE06 and HISS) and 540 eV (DD-r²SCAN and r²SCAN). Each charge's start came from a search of many sites, shapes and spins in r²SCAN and HSE06. HSE06 relaxed those starts. To find two states that a downhill path joins, one charge's structure is then given the other charge and relaxed. Each method relaxed both states at those spins, and followed each along the line through the minima, with closed shells kept unpolarised. Lower electronic states were searched for at both minima's structures, and not at the other points. The points take a looser SCF tolerance than the default, which moved a test's energy by under 0.2 meV. Where the carrier leaves its orbital on the defect, the difference of the two curves is extended as a straight line. Levels have Kumagai and Oba's correction (Phys. Rev. B 89, 195205), and count from that method's own band edges. The ions beyond the cell are added, as a second vibration that a point charge displaces, to the relaxation energies, Huang–Rhys factors, light, barriers and cross-sections. Cross-sections follow Alkauskas, Yan and Van de Walle (Phys. Rev. B 90, 075202), on each method's anharmonic curves. All take HSE06's electron–phonon coupling with the bands within 26 meV of the edge, uncorrected for the cell's charge, and a point charge's Sommerfeld factor at HSE06's harmonic mean mass. That analysis is by our own code. There is no spin–orbit coupling, dispersion term, vibrational entropy or narrowing of the gap by vibrations.", "lab_check": {"result": "This kind missed most of the marks that were set before it was compared with measurements. Only its levels passed. The figures are HSE06's, mostly for Si, Ge and GaN, and no gate oxide or silicon nitride was checked.", "levels": "Passed in HSE06 and DD-r²SCAN, and missed in the other two. 55 of 57 were found, and missed by 0.13 eV on average (10% of the gap), and by up to 0.67. DD-r²SCAN's missed by 0.13, HISS's by 0.18 and r²SCAN's by 0.28. Differences within a host missed by 0.14 eV, which is 90% of their mean size, though those over 0.2 eV had the right sign in 93% of pairs. The only three in oxides (Ga₂O₃ and ZnO) were all about 0.4 eV too shallow (34 to 71% of their depth). HSE06's gaps of GaN and AlN are 8% too narrow, and the other hybrids' 5 to 16% too wide. Oxides' gaps may be further off.", "relaxation_energies": "Missed. 20 were too large by 0.17 eV on average (53% of the measured mean), as an offset and not a factor, and the other hybrids' were larger still. In GaN about 0.07 eV of that comes from how the measured ones are defined. Changes within a host were good to 28%, and those over 0.1 eV had the right sign in 96% of pairs. Ten phonon energies were 37% too low, largely as they leave out the ions beyond the cell.", "light": "Missed. All 16 energies were too low, by 0.45 eV on average (17%; DD-r²SCAN's missed by 12% and HISS's by 11%) and by up to 1.3 in ZnO, though changes over 0.2 eV within a host all had the right sign. Ten widths in GaN were within 11% on average, but their order was unreliable.", "cross_sections": "Missed badly. 30 of 44 got a value. The 16 that release under three times their relaxation energy were off by a median factor of 10, and by up to 10⁵. The other 14 were off by a median factor of about 6,000, and by up to 10¹⁰ or more, nearly all too low, as were all 7 at attractive centres.", "barriers": "Missed. The cross-sections' own had a value for only 11, which missed by 0.02 eV on average, or as much as their size. Of the 16 classical barriers on the curves, 8 were under 0.1 eV, and the rest were 0.12 to 2.3 eV. So a high barrier or a small cross-section here doesn't show that the real capture is slow."}, "known_error": "A random sample, of 69 levels of 25 defects, was repeated in HSE06 in a cell about twice as large, at one k-point. In gaps over 2 eV the levels moved by 0.3% of the gap on average, the relaxation energies by 1.5% of their mean and the barriers by 5% of theirs. In narrower gaps those were 1.3%, 7% and 27%, the last mostly in a few cases. Cross-sections typically moved under twofold, but at worst by over 10⁵ (in Ge). By the later, fuller set of those repeats, about one in nine distances between the minima, and one in seven Huang–Rhys factors, moved by 10% or more. Searching 26 crossings in all coordinates changed their barriers by about 20% of their mean, and lowered 5 by over 0.1 eV. In a small cell, VASP's HSE06 repeated 172 sums of the two relaxation energies to 0.3% of their mean in the wider gaps, and to 0.5% in the narrower. In one more it ended in another electronic state, and was 55% higher. A barrier that rests on an extended curve is rough. Searching 47 defects again, with three times the random moves, found a state that was over 0.1 eV lower at 5 of their 154 stable charges (3%), all in oxides.", "definitions": "Q is the mass-weighted distance along the straight line from the higher charge's minimum (x = 0) to the lower's (x = 1). A charge's relaxation energy is its energy at the other's structure above its own minimum. Its phonon energy is from the cell's curvature along Q about that minimum, and its Huang–Rhys factor counts the phonons in its relaxation. A barrier on the curves is the least classical energy at which the two states meet, with the carrier at its band's edge. Tunnelling or a crossing off the line can make a real activation energy far lower, and a repulsive centre's field adds to it. Marcus's is (released − λ)²/4λ, for the mean relaxation energy λ, where the two are within twofold. A capture is inverted if it releases more than the final charge's relaxation energy. Light's energies are vertical ones, between the level and that band's edge. They're given where they lie in the gap and both charges keep the carrier on the defect, and don't show that it glows. A width is at half height, for a Gaussian. It takes one vibration along the line for all those in the cell, and so is narrower than they would give wherever soft and stiff ones both take part. A cross-section is for direct capture by many phonons alone, into one final structure, and is the coefficient over √(3kT/m), with the density-of-states mass. It leaves out capture through excited or hydrogen-like states, other vibrations, Auger capture and light, so a real one can be far larger. The carrier is taken to be in its band, though many oxides trap holes by themselves. A host's atom between the sites, with an empty site beside it, has sometimes just swung aside by about 1 Å, with its bonds whole. A small v is a vacancy.", "notes_with_values_in_HSE06_unless_they_name_another_method": ["Some of these results are doubtful; see the notes after them."], "band_gap_eV": {"HSE06": 7.24, "DD-r²SCAN": 8.59, "HISS": 8.21, "r²SCAN": 5.99}, "level_above_valence_band_eV": {"HSE06": 6.45, "DD-r²SCAN": 7.51, "HISS": 7.45, "r²SCAN": 5.61}, "distance_between_the_minima_u½Å": {"HSE06": 10.32, "DD-r²SCAN": 10.51, "HISS": 10.49, "r²SCAN": 10.25}, "longest_move_of_an_atom_Å": {"HSE06": 1.38, "DD-r²SCAN": 1.38, "HISS": 1.38, "r²SCAN": 1.39}, "part_of_each_relaxation_energy_from_ions_beyond_the_cell_eV": 0.31, "states": [{"charge": -2, "net_spin_μB": 1, "structure_in_HSE06": "One Sb lies on an 8-fold site of Hf, with 8 O at 2.25 to 2.64 Å.", "relaxation_energy_eV": {"HSE06": 2.62, "DD-r²SCAN": 2.9, "HISS": 2.99, "r²SCAN": 2.48}, "phonon_energy_meV": {"HSE06": 31, "DD-r²SCAN": 31, "HISS": 31, "r²SCAN": 30}, "Huang_Rhys_factor": {"HSE06": 79.0, "DD-r²SCAN": 87.0, "HISS": 89.0, "r²SCAN": 75.0}}, {"charge": -3, "net_spin_μB": 0, "structure_in_HSE06": "One O lies between the sites, with 2 Si at 1.78 to 1.79 Å, 1 O at 2.20 Å, 1 Hf at 2.31 Å and 1 Sb at 2.46 Å. One Sb lies 0.59 Å from an 8-fold site of Hf, with 7 O at 2.23 to 2.75 Å and 1 Si at 2.78 Å. A 3-fold site of O is empty, 1.44 Å from the O and 1.55 Å from the Sb. Those two atoms are 2.46 Å apart.", "relaxation_energy_eV": {"HSE06": 1.6, "DD-r²SCAN": 1.61, "HISS": 1.63, "r²SCAN": 1.31}, "phonon_energy_meV": {"HSE06": 51, "DD-r²SCAN": 50, "HISS": 51, "r²SCAN": 50}, "Huang_Rhys_factor": {"HSE06": 29.0, "DD-r²SCAN": 29.0, "HISS": 29.0, "r²SCAN": 23.0}}], "electron_capture": {"reaction": "Sb_Hf(-2) + e⁻ → Sb_Hf(-3)", "centre": "repulsive", "energy_released_eV": {"HSE06": 0.79, "DD-r²SCAN": 1.07, "HISS": 0.76, "r²SCAN": 0.39}, "Marcus's_barrier_eV": {"HSE06": 0.21, "DD-r²SCAN": 0.16, "HISS": 0.26, "r²SCAN": 0.3}, "absorbed_light_that_frees_the_carrier_eV": {"HSE06": 3.41, "DD-r²SCAN": 3.97, "HISS": 3.75, "r²SCAN": 2.86}, "doubts_on_the_cross_section": "A point charge overstates the repulsion of so heavy or weakly screened a carrier.", "direct_multiphonon_cross_section_at_300_K_cm²": {"HSE06": "under 1e-24", "DD-r²SCAN": 2.1e-24, "HISS": "under 1e-24", "r²SCAN": "under 1e-24"}, "in_HSE06": {"coupling_eV_per_u½Å": 0.015, "coupling_taken_at": "Sb_Hf(-3)", "Sommerfeld_factor_at_300_K": 5.9e-08}}, "hole_capture": {"reaction": "Sb_Hf(-3) + h⁺ → Sb_Hf(-2)", "centre": "attractive", "energy_released_eV": {"HSE06": 6.45, "DD-r²SCAN": 7.51, "HISS": 7.45, "r²SCAN": 5.61}, "barrier_on_the_curves_eV": {"HSE06": "over 2.5", "DD-r²SCAN": "over 2.5", "HISS": "over 2.5", "r²SCAN": "over 2.5"}, "Marcus's_barrier_eV": {"HSE06": 2.23, "DD-r²SCAN": "over 2.5", "HISS": "over 2.5", "r²SCAN": 1.82}, "emitted_light_eV": {"HSE06": 3.83, "DD-r²SCAN": 4.61, "HISS": 4.46, "r²SCAN": 3.13}, "its_width_at_0_K_eV": {"HSE06": 0.47, "DD-r²SCAN": 0.47, "HISS": 0.47, "r²SCAN": 0.46}, "doubts_on_the_cross_section": "An attractive centre often captures much faster through its hydrogen-like states.", "direct_multiphonon_cross_section_at_300_K_cm²": {"HSE06": "under 1e-24", "DD-r²SCAN": "under 1e-24", "HISS": "under 1e-24", "r²SCAN": "under 1e-24"}, "in_HSE06": {"coupling_eV_per_u½Å": 0.0065, "coupling_taken_at": "Sb_Hf(-3)", "Sommerfeld_factor_at_300_K": 63.0}}, "agreement_between_methods": {"the_level_lies": {"in the gap's upper half": "HSE06, DD-r²SCAN, HISS and r²SCAN"}, "the_lower_barrier_on_the_curves_is": {"the electron's": "HSE06, DD-r²SCAN, HISS and r²SCAN"}, "the_electron's_capture_is": {"not inverted": "HSE06, DD-r²SCAN, HISS and r²SCAN"}, "the_hole's_capture_is": {"inverted": "HSE06, DD-r²SCAN, HISS and r²SCAN"}, "range_of_λ_among_the_hybrids_as_percent_of_its_mean": 9}, "atoms_in_HSE06": {"orbital_that_takes_the_carrier": "By Löwdin's projections at x = 0.5 and one k-point, which can make like atoms differ, it has 39% on Sb1 (mostly p), 10% on Si1 (mostly p) and 8% on O3 (mostly p), and 4% on the half of the atoms that is furthest from the defect.", "bonds_and_near_distances_that_change_most_Å_from_-2_to_-3": ["O3–Si2 3.469 → 1.791", "O1–Sb1 2.252 → 2.745", "O7–Sb1 2.641 → 2.321", "Sb1–O6 2.641 → 2.366", "O8–Sb1 2.642 → 2.390", "O4–Sb1 2.252 → 2.495"], "columns": "atom | place at x = 0, in Å from the defect's middle | move to x = 1, in Å | moments at x = 0 and 1, in μB | Bader charges likewise", "nearest_atoms": ["Sb1 | 0.00 0.00 0.00 | 0.11 -0.53 -0.20 | 0.50 0.00 | 1.63 1.58", "O1 | -0.01 2.23 -0.32 | 0.02 -0.03 -0.06 | 0.01 0.00 | -1.54 -1.54", "O2 | 2.23 0.01 0.32 | -0.01 -0.05 0.02 | 0.01 0.00 | -1.54 -1.54", "O3 | 0.01 -2.23 -0.32 | -1.35 -0.28 0.09 | 0.01 0.00 | -1.54 -1.61", "O4 | -2.23 -0.01 0.32 | -0.04 0.01 0.02 | 0.01 0.00 | -1.54 -1.54", "O5 | 0.00 1.40 2.24 | 0.02 -0.10 -0.12 | 0.06 0.00 | -1.56 -1.54", "O6 | 0.00 -1.40 2.24 | 0.00 0.06 -0.21 | 0.06 0.00 | -1.56 -1.54", "O7 | 1.40 0.00 -2.24 | -0.09 0.06 0.15 | 0.06 0.00 | -1.56 -1.55", "O8 | -1.40 0.00 -2.24 | 0.13 -0.06 0.15 | 0.06 0.00 | -1.56 -1.55", "Si1 | 0.00 -3.34 -1.48 | -0.08 0.29 0.12 | 0.00 0.00 | 3.30 2.52", "O9 | -2.09 -3.31 1.09 | -0.08 -0.47 0.28 | 0.00 0.00 | -1.54 -1.47", "Si2 | -3.28 -3.29 -0.01 | 0.30 0.09 0.01 | 0.00 0.00 | 3.30 3.30"]}, "curves_in_HSE06": {"columns": "x | Q in u½Å | the cell's energy in eV above its own minimum, of Sb_Hf(-2) | of Sb_Hf(-3). Brackets mark a point that the curve leaves out, as one charge's electrons are changing their state there or before it, and a dash one that wasn't obtained.", "points": ["-0.43 | -4.39 | 2.595 | 3.676", "-0.31 | -3.25 | 1.403 | 2.546", "-0.21 | -2.17 | 0.612 | 1.811", "-0.11 | -1.15 | 0.166 | 1.415", "0.00 | 0.00 | 0.000 | 1.297", "0.10 | 1.03 | 0.116 | 1.443", "0.20 | 2.06 | 0.425 | 1.760", "0.30 | 3.09 | 0.848 | 2.149", "0.40 | 4.13 | 1.249 | 2.417", "0.50 | 5.16 | 1.452 | 2.301", "0.60 | 6.19 | 1.516 | 1.844", "0.70 | 7.22 | 1.574 | 1.247", "0.80 | 8.25 | 1.695 | 0.659", "0.90 | 9.28 | 1.921 | 0.198", "1.00 | 10.32 | 2.314 | 0.000", "1.09 | 11.23 | 2.958 | 0.239", "1.14 | 11.72 | 3.529 | 0.641", "1.19 | 12.26 | 4.504 | 1.460", "1.24 | 12.75 | 5.829 | 2.673"]}, "host_crystal": {"primitive_cell_Å": ["3.2906 3.2906 2.9854", "-3.2906 -3.2906 2.9854", "3.2906 -3.2906 -2.9854"], "supercell_matrix": [[3, 1, 1], [-1, 0, 2], [-2, -3, -2]], "nearest_image_Å": 13.7, "means_over_directions_in_r²SCAN": {"optical_permittivity": 3.72, "static_permittivity": 11.6, "mean_longitudinal_optical_phonon_meV": 95}, "masses_of_one_band_and_valley_in_HSE06": {"electron": {"density_of_states": 6.1, "harmonic_mean": 2.6}, "hole": {"density_of_states": 3.6, "harmonic_mean": 2.3}}}, "notes_on_the_results": {"notes_with_values_in_HSE06_unless_they_name_another_method": ["Sb_Hf(-2) is never the lowest charge (a negative U), by at least 0.57 eV: -1 and -5 are equal at 6.73 eV from the valence band's edge.", "Sb_Hf(-3) is never the lowest charge (a negative U), by at least 0.29 eV: -1 and -5 are equal at 6.73 eV from the valence band's edge.", "At the other charge's structure Sb_Hf(-3) has a lower electronic state than the one whose values are given: by 0.06 eV in HSE06 (net spin 0 μB), 0.09 eV in DD-r²SCAN (net spin 0 μB), 0.09 eV in HISS (net spin 0 μB) and 0.09 eV in r²SCAN (net spin 0 μB).", "In HSE06, DD-r²SCAN, HISS and r²SCAN a curve has a hump between the minima, so the straight line is a poor path, and its barriers, phonon energies and cross-sections may be far off."]}, "run_times": ["HSE06 relaxation and search for lower electronic states in our DFT code, 3 runs (180 atoms): 34 to 59 s each on one H100.", "HSE06 in our DFT code: both charges' relaxations, the points of both curves, and the searches for lower electronic states (180 atoms): 375 s on one H100.", "HSE06 relaxation of the perfect supercell, and band edges in the primitive cell, in our DFT code (180 atoms): 23 s on one H200.", "HSE06 electron–phonon couplings with the band edges in our DFT code (180 atoms): 116 s on one H100.", "DD-r²SCAN in our DFT code: both charges' relaxations, the points of both curves, and the searches for lower electronic states (180 atoms): 475 s on one H100.", "DD-r²SCAN relaxation of the perfect supercell, and band edges in the primitive cell, in our DFT code (180 atoms): 21 s on one H200.", "HISS in our DFT code: both charges' relaxations, the points of both curves, and the searches for lower electronic states (180 atoms): 414 s on one H100.", "HISS relaxation of the perfect supercell, and band edges in the primitive cell, in our DFT code (180 atoms): 57 s on one H200.", "r²SCAN in our DFT code: both charges' relaxations, the points of both curves, and the searches for lower electronic states (180 atoms): 2,253 s on 32 vCPUs (Intel Xeon).", "r²SCAN relaxation of the perfect supercell, and band edges in the primitive cell, in our DFT code (180 atoms): 29 s on 32 vCPUs (AMD EPYC)."]}